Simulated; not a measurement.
{"formula": "SrGeO3", "space_group": "Pm-3m", "property": "Bader charges", "method": {"name": "r²SCAN, with Bader's analysis of the density", "program": "our DFT code", "known_error": "In our tests on over 100 crystals, our DFT code's and VASP's mean charges of an element differed by 0.01 e in the median, and by about 0.3 e at most, in perchlorates, where our DFT code's match a calculation with all the electrons."}, "notes": ["A Bader charge is not an oxidation state: in a salt it's usually smaller, and in an alloy it also counts how the atoms share the space.", "Our own script averages the atoms' charges, and gives any maximum of the density on a bond between two like atoms of a non-metal or metalloid to those atoms.", "The remaining notes are on the crystal's structure and ground state.", "The measured crystal that matches it was made under high pressure, and may be only metastable at normal pressure.", "A real form can lie above another if it is made at high pressure or temperature. DFT can also misrank two forms, as r²SCAN puts rutile above anatase, and hcp Co above bcc."], "caution": "The crystal's structure or ground state is in some doubt; see the notes after the results.", "values": {"mean_charges_e": {"Sr": 1.62, "Ge": 2.58, "O": -1.4}, "mean_basin_volumes_Å3": {"Sr": 14.5, "Ge": 5.9, "O": 11.5}}, "structure": {"cell": {"a": 3.803}, "sites": [["Sr", "1a", 0, 0, 0], ["Ge", "1b", 0.5, 0.5, 0.5], ["O", "3c", 0, 0.5, 0.5]], "relaxed_in": "r²SCAN", "starting_structure": "a calculated one from the Open Quantum Materials Database"}, "ground_state": {"method": "r²SCAN", "program": "our DFT code", "energy_above_hull_meV_per_atom": 84, "magnetic_order": "none"}, "notes_on_the_results": {"notes": ["The remaining notes are on the crystal's structure and ground state.", "The crystal's relaxation began in space group Pnma with 20 atoms in the primitive cell, and ended within 0.03 Å of the higher symmetry of space group Pm-3m.", "The crystal lies 84 meV per atom above another structure of this formula, a measured one (COD 1530475) in space group P-1.", "At its size, the gap in r²SCAN is typically 20 to 40% too narrow, by our tests, and can be under half the real one."]}, "run_times": {"this_property": ["Our DFT code, r²SCAN single point with Bader charges (5 atoms, 686 k-points): 6 s on 4 vCPUs (Intel Xeon)."]}}